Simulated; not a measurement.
{"formula": "Ba3Mg7Ag4", "space_group": "C2/m", "property": "electric field gradients and quadrupole couplings", "method": {"name": "r²SCAN", "program": "dft", "known_error": "In our tests on 74 crystals, 83 quadrupole couplings of various elements lay typically 10% from the measured ones, and within 25% four times in five, though small ones can be far off."}, "notes": ["The gradients are for atoms at rest. Vzz is the tensor's principal value of largest size. A coupling is the size of eQVzz/h, for the isotope's tabulated quadrupole moment Q (Stone, IAEA, INDC(NDS)-0833, 2021). A site's number counts its element's sites in the structure's order."], "caution": "Some of these results are doubtful; see the notes after them.", "values": {"sites": {"Ba1": {"Vzz_1e21_V_per_m2": -2.81, "asymmetry": 0.08, "isotope": "137Ba", "quadrupole_coupling_size_MHz": 16.0, "highest_NQR_line_MHz": 8.03}, "Ba2": {"Vzz_1e21_V_per_m2": -5.1, "asymmetry": 0.74, "isotope": "137Ba", "quadrupole_coupling_size_MHz": 29.1, "highest_NQR_line_MHz": 15.8}, "Mg1": {"Vzz_1e21_V_per_m2": -0.84, "asymmetry": 0.02, "Vzz_axis": "towards a neighbouring Ag", "isotope": "25Mg", "quadrupole_coupling_size_MHz": 4.05, "highest_NQR_line_MHz": 1.21}, "Mg2": {"Vzz_1e21_V_per_m2": -0.71, "asymmetry": 0.43, "Vzz_axis": "along b", "isotope": "25Mg", "quadrupole_coupling_size_MHz": 3.4, "highest_NQR_line_MHz": 0.987}, "Mg3": {"Vzz_1e21_V_per_m2": -0.44, "asymmetry": 0.7, "Vzz_axis": "at 56° to its shortest bond (to Ag)", "isotope": "25Mg", "quadrupole_coupling_size_MHz": 2.1, "highest_NQR_line_MHz": 0.585}, "Mg4": {"Vzz_1e21_V_per_m2": 0.76, "asymmetry": 0.56, "Vzz_axis": "at 49° to its shortest bond (to Ag)", "isotope": "25Mg", "quadrupole_coupling_size_MHz": 3.65, "highest_NQR_line_MHz": 1.04}, "Ag1": {"Vzz_1e21_V_per_m2": 9.8, "asymmetry": 0.14}, "Ag2": {"Vzz_1e21_V_per_m2": -6.12, "asymmetry": 0.13}}}, "structure": {"cell": {"a": 17.659, "b": 4.836, "c": 10.784, "beta": 123.37}, "sites": [["Ba", "2a", 0, 0, 0], ["Ba", "4i", 0.3025, 0, 0.2951], ["Mg", "2c", 0, 0, 0.5], ["Mg", "4i", 0.1559, 0, 0.4259], ["Mg", "4i", 0.3214, 0, 0.9874], ["Mg", "4i", 0.4933, 0, 0.6975], ["Ag", "4i", 0.1148, 0, 0.8279], ["Ag", "4i", 0.3393, 0, 0.7143]], "relaxed_in": "r²SCAN", "starting_structure": "a calculated one from the Alexandria database"}, "ground_state": {"method": "r²SCAN", "program": "dft", "energy_above_hull_meV_per_atom": 45, "magnetic_order": "none"}, "notes_on_the_results": {"notes": ["At Mg1, a coarser mesh of k-points changes the gradient by 8%.", "At Ba1, Ba2, Ag1 and Ag2, a coarser mesh of k-points may change the gradient by up to a quarter, or by 0.04 × 10²¹ V/m² where it is small."]}, "run_times": {"this_property": ["r²SCAN single point with electric field gradients, 2 runs (14 atoms): 18 s (240 k-points) and 30 s (540 k-points) on 16 vCPUs (AMD EPYC)."]}}